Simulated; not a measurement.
{"formula": "BiSbTe3", "space_group": "R3m", "property": "point defect", "of": {"defect": "Sb vacancy"}, "method": {"name": "HSE06 supercell at one k-point, with the atoms held where r²SCAN+rVV10 left them after a search in PBEsol, and corrected for its size", "program": "VASP 6.6.1, with our DFT code for the band gap and the permittivities, and pydefect 0.10.1 for the correction", "known_error": "This sort of defect wasn't checked systematically, but donors' levels deeper than 0.1 eV were 0.3 eV from measured ones on average, and anion vacancies' 0.5 eV."}, "notes": ["At a charge of −1 or above, the vacancy's holes can bond the anions around it in many ways. So further starting structures brought those anions together, or moved one towards the empty site. The most promising new structures, if any, were also relaxed in r²SCAN+rVV10, and count where it finds them clearly lower. A still lower one isn't ruled out.", "The remaining notes are on the crystal's structure and ground state.", "Without spin–orbit coupling, the gap in r²SCAN+rVV10 of a compound of Pb, Bi or Po can be far wider than the real one, as it is in PbTe and Bi₂Te₃.", "With spin–orbit coupling a gap in r²SCAN+rVV10 is usually too narrow, so it needn't be nearer the real one than the gap without."], "caution": "Some of these results are doubtful; see the notes after them.", "values": {"host_band_gap_eV": 0.64, "stable_charges": [1, -3], "further_charges_may_be_stable": true, "transition_levels": [{"charges": "+1/-3", "above_valence_band_eV": 0.1, "below_conduction_band_eV": 0.54}]}, "structure": {"cell": {"a": 4.338, "c": 31.251}, "sites": [["Bi", "3a", 0, 0, 0], ["Sb", "3a", 0, 0, 0.2046], ["Te", "3a", 0, 0, 0.3893], ["Te", "3a", 0, 0, 0.6006], ["Te", "3a", 0, 0, 0.8181]], "relaxed_in": "r²SCAN+rVV10", "starting_structure": "a calculated one from the Materials Project"}, "ground_state": {"method": "r²SCAN+rVV10", "program": "our DFT code", "energy_above_hull_meV_per_atom": 2, "magnetic_order": "none"}, "notes_on_the_results": {"notes": ["Charges from +3 to −3 were calculated, in a supercell of 50 atoms whose images lie 11.5 Å apart. There, at one mean-value k-point, away from Γ, VASP relaxed 29 defect structures with PBEsol, and then, with r²SCAN+rVV10, the best at each charge that the defect held. A relaxation stops, often at its first step in the second functional, once it is predicted to gain under 4 meV more in the first or 8 meV in the second, and that gain is counted. One that runs out of steps may have up to 50 meV left. The size correction (after Kumagai and Oba) uses a static permittivity of 23 to 150 by axis, from our DFT code's perturbation theory with r²SCAN. That functional gives this crystal a direct gap of only 0.51 eV, so the permittivity is a rough one, from a coarse k-mesh that avoids the points of high symmetry.", "VASP then ran HSE06 on five of the defect's structures and on the perfect cell, with the atoms held. Those are the states that were stable in r²SCAN or might become so, and the hybrid hasn't tested any other charge. The valence-band top is the perfect cell's highest level, moved by r²SCAN's step from its k-point to the true top, and the gap of 0.6 eV is HSE06's by our DFT code. Spin–orbit coupling is left out, and may narrow that gap by up to about 1 eV.", "A hybrid can put a charge's structures and spins in another order than r²SCAN+rVV10 does, and tends to favour bonds between anions. So any other one that r²SCAN+rVV10 had relaxed was to be repeated too, if by r²SCAN+rVV10's differences of energy it would come within 0.2 eV of being stable in HSE06, or within 0.8 eV where it has more such bonds than r²SCAN+rVV10's choice. None came so near.", "As the Fermi level rises through the gap, the defect's charge goes from +1 to −3. (+1/−3) lies 0.10 eV above the valence-band top and 0.54 eV below the conduction-band bottom. It takes more than one electron at once (negative U), and there the charge 0 lies 0.28 eV higher by a hydrogen-like estimate, −1 lies 0.18 eV higher by a hydrogen-like estimate and −2 lies 0.09 eV higher by a hydrogen-like estimate.", "Counting from the valence-band top, the study from r²SCAN+rVV10's energies, in the same gap, has (+1/−3) at 0.03 eV.", "At a charge of −3, its 6 nearest Te (at first 3.01 to 3.18 Å away) move about 0.05 Å inwards. At a charge of +1, one Te atom nearby moves 2.7 Å, into the empty site, and then has 4 Te at 2.88 to 3.32 Å.", "At a charge of +1 it has in effect become Te on Sb's site beside a vacancy of Te. No barrier to that change was calculated, so a plain vacancy may persist, with other levels. Only the nearest neighbours are listed, so longer bonds may be left out.", "The level (+1/−3) lies so near the valence-band top that the charge +1 may not be stable."]}, "run_times": {"this_property": ["Our DFT code, r²SCAN single point, 2 runs (5 atoms): 9 s (64 k-points) and 10 s (338 k-points) on 4 vCPUs.", "Our DFT code, r²SCAN single point with band energies, 4 runs (5 atoms): from 8 s (144 k-points, bands at 14 k-points) to 15 s (144 k-points, bands at 88 k-points) on 4 vCPUs, summing to 39 s.", "Our DFT code, HSE06 single point with band energies (5 atoms, 100 k-points, bands at 9 k-points): 97 s on 16 vCPUs (AMD EPYC).", "Our DFT code, r²SCAN DFPT permittivity and Born charges with their ground state (5 atoms, 50 k-points): 2.5 min on 4 vCPUs (AMD EPYC).", "Our DFT code, r²SCAN DFPT Γ-point phonons with their ground state (5 atoms, 50 k-points): 6.8 min on 4 vCPUs (Intel Xeon 6975P-C).", "pydefect, finite-size charge corrections, 38 runs: 2 to 3 s each on 4 vCPUs, summing to 82 s.", "Its runs, timed or not, include those on the perfect crystal, and the semilocal search for the defect's structures."]}}